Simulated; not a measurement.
{"formula": "Rb2MnP2S6", "space_group": "P2_1/c", "property": "Bader charges", "method": {"name": "r²SCAN+rVV10, with Bader's analysis of the density", "program": "our DFT code", "known_error": "In our tests on over 100 crystals, our DFT code's and VASP's mean charges of an element differed by 0.01 e in the median, and by about 0.3 e at most, in perchlorates, where our DFT code's match a calculation with all the electrons."}, "notes": ["A Bader charge is not an oxidation state: in a salt it's usually smaller, and in an alloy it also counts how the atoms share the space.", "Our own script averages the atoms' charges, and gives any maximum of the density on a bond between two like atoms of a non-metal or metalloid to those atoms.", "The remaining notes are on the crystal's structure and ground state.", "Without a U, the gap in r²SCAN+rVV10 of a compound with moments on an open d shell can be several times too narrow.", "r²SCAN+rVV10 can choose the wrong magnetic order, or give one to a crystal that really has none."], "structure": {"cell": {"a": 6.124, "b": 12.239, "c": 8.991, "beta": 124.55}, "sites": [["Rb", "4e", 0.2949, 0.1745, 0.5244], ["Mn", "2a", 0, 0, 0], ["P", "4e", 0.3423, 0.5408, 0.3728], ["S", "4e", 0.0443, 0.0698, 0.7451], ["S", "4e", 0.2235, 0.6689, 0.4534], ["S", "4e", 0.4727, 0.0774, 0.2481]], "relaxed_in": "r²SCAN+rVV10", "starting_structure": "a measured one from the Crystallography Open Database"}, "values": {"mean_charges_e": {"Rb": 0.85, "Mn": 1.28, "P": 1.38, "S": -0.96}, "mean_basin_volumes_Å3": {"Rb": 28.1, "Mn": 12.0, "P": 10.6, "S": 31.4}}, "ground_state": {"method": "r²SCAN+rVV10", "program": "our DFT code", "energy_above_hull_meV_per_atom": 0, "magnetic_order": "antiferromagnetic"}, "run_times": {"this_property": ["Our DFT code, r²SCAN+rVV10 single point with Bader charges (44 atoms, 36 k-points, spin-polarised): 2.0 min on 16 vCPUs (AMD EPYC)."]}}